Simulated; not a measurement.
{"formula": "Sc6RuAl", "space_group": "I4/mmm", "property": "Mössbauer parameters", "of": {"nucleus": "99Ru"}, "method": {"name": "r²SCAN", "program": "dft", "known_error": "In our tests its isomer shifts missed 11 measured ones by 0.06 mm/s on average, of a range of 1.9."}, "notes": ["The parameters are for atoms at rest. Velocities are for the γ ray of 89.4 keV. The coupling is eQVzz, for the excited level's tabulated quadrupole moment Q of +231 mb (Stone, IAEA, INDC(NDS)-0833, 2021).", "The hyperfine field rests on the calculated magnetic order, leaves out its orbital and dipolar parts, which can be as large, and isn't given as a value. In our tests on two oxides, with parallel spins, it was 0.9 and 2.9 times the measured one.", "The isomer shift is against Ru metal, from the density at the nucleus by a straight line that is fitted to the measured shifts of 11 sites. Four of those are complex ions, which we calculated in salts of our own choice. We haven't compared this nucleus's calculated couplings with measured ones.", "The gradients are those of the magnetic state, whose order, uneven filling of the orbitals or slight distortion can give a site a gradient or an asymmetry that the structure's symmetry forbids.", "The remaining notes are on the crystal's structure and ground state.", "r²SCAN can give a metal moments that are too large, or that the real one lacks, and can choose the wrong order."], "caution": "Some of these results are doubtful; see the notes after them.", "structure": {"cell": {"a": 4.613, "c": 16.212}, "sites": [["Sc", "4e", 0, 0, 0.2518], ["Sc", "8g", 0, 0.5, 0.1016], ["Ru", "2a", 0, 0, 0], ["Al", "2b", 0, 0, 0.5]], "relaxed_in": "r²SCAN", "starting_structure": "a calculated one from the Alexandria database"}, "values": {"sites": {"Ru": {"isomer_shift_mm_per_s": 0.06, "quadrupole_coupling_mm_per_s": 0.13, "Vzz_1e21_V_per_m2": 1.69, "asymmetry": 0.2, "Vzz_axis": "along c", "contact_hyperfine_field_T": null}}}, "ground_state": {"method": "r²SCAN", "program": "dft", "energy_above_hull_meV_per_atom": 89, "magnetic_order": "antiferromagnetic", "kind_of_order_is_decided_in_this_method": false}, "notes_on_the_results": {"notes": ["At Ru, a coarser mesh of k-points changes the quadrupole coupling by 0.01 mm/s.", "At Ru the calculation gives a contact hyperfine field of size 1.7 T.", "By Löwdin's projections, Ru's d orbitals hold 7.52 electrons, and dxy + dx²−y² − (dxz + dyz)/2 − dz² is −0.11, with z along the axis of Vzz. These counts move charge from anions to cations, so they compare only between sites with like neighbours, and to about 0.03 electron. A positive imbalance makes Vzz more positive, but uneven p orbitals, which aren't counted, often outweigh it.", "The remaining notes are on the crystal's structure and ground state.", "The magnetic order is undecided, since the lowest states are too close to rank with confidence.", "In its magnetic order, a distortion shifts atoms by up to 0.05 Å, which is averaged out in the structure that is given."]}, "run_times": {"this_property": ["r²SCAN single point with electric field gradients, 2 runs (32 atoms, spin-polarised): 82 s (144 k-points) and 1.9 min (80 k-points) on 16 vCPUs.", "r²SCAN single point (32 atoms, 144 k-points, spin-polarised): 81 s on 16 vCPUs (AMD EPYC).", "Together these used 75 vCPU-minutes."]}}